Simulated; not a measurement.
{"formula": "SrLaAuSi3", "space_group": "Fmmm", "property": "optical response and colour of a metal", "method": {"name": "r²SCAN", "program": "dft", "known_error": "In our tests on 21 metals, its reflectance near 633 nm missed the measured one by 4 percentage points in the median, but by 19 to 28 in copper, TiN and AuAl₂, and in an earlier test by 38 in VN."}, "notes": ["The spectrum is that of independent particles, without local fields or spin–orbit coupling. The free electrons' damping isn't calculated, but taken as 0.1 eV. The transitions between bands are smeared by 0.1 eV, and their lifetimes, which would smooth peaks and dips, are left out.", "A reflectance is a flat surface's at normal incidence, and the colour is that of its mirror reflection in daylight. They and ε are means over polarisations. The film is free-standing and has that mean ε, and the sunlight is AM1.5G. The sphere is far smaller than the wavelength, and a value for a range is a mean over photon energy. The dip is the lowest clear local minimum from 390 to 750 nm, and its place is only rough.", "r²SCAN misplaces the f levels of La, so the transitions from or to them are unreliable.", "The lowest plasmon is taken as the first energy at which ε₁ rises through zero with an ε₂ under 2, or under 5 if that zero is sharp. The strongest peak of energy loss can lie far higher. Over 8 eV ε₁ often grazes zero, so the plasmon can be many eV wide, and another zero could have counted. Its energy hasn't been tested against measurement."], "structure": {"cell": {"a": 8.333, "b": 9.093, "c": 14.487}, "sites": [["Sr", "8f", 0.25, 0.25, 0.25], ["La", "8h", 0, 0.2428, 0], ["Au", "8i", 0, 0, 0.3325], ["Si", "8i", 0, 0, 0.1622], ["Si", "16n", 0.2466, 0, 0.0809]], "relaxed_in": "r²SCAN", "starting_structure": "a calculated one from the Open Quantum Materials Database"}, "values": {"unscreened_plasma_energy_of_free_electrons_eV": 2.95, "least_unscreened_plasma_energy_over_polarisations_eV": 2.46, "polarisation_of_plasmon_and_onset": "along c", "lowest_plasmon_eV": 13.47, "interband_onset_eV": null, "reflectance_percent": {"450 nm": 43, "550 nm": 46, "633 nm": 41, "650 nm": 41}, "permittivity_at_633_nm": {"ε1": 11, "ε2": 16}, "dip_in_reflectance": {"wavelength_nm": 650, "reflectance_percent": 41}, "interband_ε2": {"0.5 eV": 27, "0.75 eV": 17, "1 eV": 14, "1.25 eV": 12, "1.5 eV": 16, "2 eV": 16, "3 eV": 14, "5 eV": 7.9}, "colour_CIELAB": {"L*": 73, "a*": -5, "b*": 1, "C*": 5}, "sunlight_absorbed_by_an_opaque_piece_percent": 54, "daylight_through_a_10_nm_film_percent": 24, "width_of_hyperbolic_range_eV": 0.0, "absorption_of_a_small_sphere_in_water_um2_per_um3": {"400 to 700 nm": 13, "700 to 1350 nm": 6.6}, "mean_interband_ε2_from_800_to_2500_nm": 16}, "ground_state": {"method": "r²SCAN", "program": "dft", "energy_above_hull_meV_per_atom": 0, "magnetic_order": "none"}, "notes_on_the_results": {"notes": ["The free electrons' plasma energy is 2.95 eV (3.2 along a, 2.5 along b and 3.2 along c). The plasmon is given for light polarised along c, where the crystal conducts best. That polarisation's ε₁ first rises through zero at 0.74 eV, but with an ε₂ of 21 that is too damped to count as a plasmon. The lowest zero that is sharp, or has little loss, is the plasmon at 13.47 eV.", "Up to 8 eV, the mean ε₂ of the transitions between bands has a local peak of 20 at 2.2 eV. For light polarised along c, the ε₂ of the transitions between bands is already over 1 at 0.3 eV, the lowest energy that is looked at, so no onset is given. A clear window, in which it stays under 1 just above the plasmon, is looked for only where the plasmon lies under 5 eV.", "At 633 nm, by axis, ε is 16 + 22i along a, 3.2 + 5.1i along b and 13 + 20i along c. Depending on the polarisation, it reflects 50% along a, 24% along b and 48% along c, a contrast of 26 points.", "Between 0.5 and 5 eV, a small sphere of it in water absorbs with its most prominent peak at 1.79 eV, where its cross-section for each volume is 11 μm² per μm³ and ε is 0.39 + 6.9i for the polarisation that absorbs most. By 5 eV that cross-section has risen further, to 53. The sphere's plasmon needs ε₁ near −3.5 and a small ε₂.", "From 3.28 eV to 5.97 eV, ε₁ is negative for one polarisation and positive for another, and that is the widest of several such stretches. But to count as hyperbolic it has to be larger in size than ε₂ in both, and no such range is 0.05 eV wide. Within that stretch it comes nearest at 3.88 eV, where ε is −5.8 + 11i along a, 5.4 + 10i along b and −4.4 + 10i along c."]}, "run_times": {"this_property": ["r²SCAN single point with independent-particle optics (12 atoms, 243 k-points, 111 empty bands): 35 min on 4 vCPUs (AMD EPYC)."]}}